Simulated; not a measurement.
{"fragment": "Ru(C6H6)(chd)", "formula": "RuC12H14", "covered_by": "chd*, 2 in the cell, or 1.2 a nm²", "abbreviations": {"chd": "1,3-cyclohexadiene, C6H8", "C6H6": "benzene, C6H6"}, "face": "RuAl(100)", "about": "Part of a network of reactions for the thermal atomic layer deposition of RuAl on itself. The slab was cut from the crystal at rev-vdW-DF2's lattice (a = 2.993 Å), and is 8.8 Å thick, with its lowest 57% of atoms held and Al outermost. In rev-vdW-DF2 it had the lowest surface energy of 8 endings of 5 low-index faces that aren't polar, each in its smallest cell, at chemical potentials midway between those of the film's equilibria with its two neighbouring solids. In rev-vdW-DF2's tests of this slab with Cl, CO and an adatom, a finer k-mesh than the energies' moved an energy of adsorption by up to 0.02 eV (0.9%), a wider cell (where the site was the same) by 0.02 eV (0.9%), and more held layers by 0.02 eV (1.2%), where the percentages are of those energies' mean size.", "method": "Plane-wave PAW DFT in our DFT code. rev-vdW-DF2 made the structures and vibrations, from starts that learned potentials proposed, and r²SCAN+rVV10, optB88-vdW and RPBE are single points on those structures. optB88-vdW is close kin to rev-vdW-DF2, so their agreement shows little. RPBE has no dispersion, so it binds large fragments too weakly, to the slab and to each other. A star marks what is adsorbed. Energies are electronic, with no zero-point energy unless they say so. PET-MAD ran with D3 dispersion. The slab is Al72Ru54, with its lowest 72 atoms held, in a cell of 1.61 nm² by 32.5 Å, with a dipole correction. Its k-mesh is 2×2 shifted for structures and 3×3 for energies, which are extrapolated from a Gaussian smearing of 0.2 eV. Each energy had a search for lower electronic states. rev-vdW-DF2's also tested for a magnet, and the other methods have spin only where it found one. In a bond or a structure the slab's atoms are marked (s) and the layer's (l), and z is from the slab's highest atom under the layer alone. Atoms count as bonded within 1.22 times the sum of their covalent radii plus 0.1 Å, and hollows of different stacking aren't told apart. Wavenumbers are with the slab held still, so by the reduced mass the stretch of a bond to one of its atoms is too low, by up to about half where that atom is much the lighter. The layer is held still too, so the stretch of a heavy atom's bond to one of its light atoms can be several times too low. The layer's copies are spectators, and whatever the equation names is added to them. Every structure has that same count, which stay whole on the slab but are arranged anew, and its energy is taken against the layer alone, as its own search arranged it, which needn't be the lowest way. What is added can squeeze the spectators into the rest of a small cell, which can cost more than on a wide face at this coverage. Only a metal atom that is added, bare or in a complex, may bond to spectators, and not if one of its ligands is their like. Any other bond to one counts as another species, and so as another step. Whether such a layer would form, or last at a process's temperature, isn't tested here.", "the_layer_alone_in_rev-vdW-DF2": {"copies_by_their_bonds": {"C to 1 Al (×3)": 2}}, "known_errors": ["Against 9 binding energies of H, O and small molecules on Ru, Rh and Ir, derived from measurements, the mean absolute error was 0.33 eV (29% of the mean size) in rev-vdW-DF2, 0.49 (43%) in r²SCAN+rVV10, 0.33 (29%) in optB88-vdW and 0.29 (25%) in RPBE. In rev-vdW-DF2, all of them were too strong. RPBE's error is mostly that of NH₃ and two alkanes, which it binds too weakly or not at all. In rev-vdW-DF2, 7 differences between them of over 0.2 eV (0.61 on average) were 25% off, and 100% had the right sign. So rev-vdW-DF2 missed our pass mark (0.2 eV and 25%, with differences under 50% off and 85% right in sign). Trends between faces are barely tested. No measured case had a halogen, a precursor or a large ligand, or was on Mo or a compound.", "In all 26 whole reactions that were checked against tabulated enthalpies (of metal halides, carbonyls and RuO₄), all four methods put the way from the gaseous precursor to the film too far uphill, by a mean 1.6 to 1.9 eV a molecule (47% to 57% of the mean size). Their spread doesn't show this error, and how it's shared among the steps is unknown.", "That check is of clean faces. Among spectators only two values were checked, water's binding among O on Ru and CO's barrier to burning among O on Rh (with 0.44 of a layer, against the measured 0.5), and the mean absolute error was 0.18 eV (20% of the mean size) in rev-vdW-DF2, 0.33 (37%) in r²SCAN+rVV10, 0.18 (21%) in optB88-vdW and 0.27 (30%) in RPBE. These are too few for a pass.", "A lower arrangement may exist. A fragment that is no step's reactant has seldom had such a start.", "Of 161 random states and tops on covered faces, a search twice as long from another seed found one lower by over 0.1 eV for 29 (18%), by 1.12 eV at most, and only a higher one for 25. It found one for 1 of the 2 that had none.", "In 14 random cases with no spin in the narrower cells, VASP's r²SCAN+rVV10 gave the saddles' heights over their two ends within 0.008 eV of this program's on average (1.0% of their mean size), and 0.04 eV at worst."], "search": "The learned potential PET-MAD relaxed 56 starts, and then 32 changes to the lowest. The starts brought the free molecule down onto the layer or into a hole in it, or took its poses from the clean face, so a lower form may lie behind a barrier. Another learned potential relaxed the lowest again. DFT relaxed 5 of the proposed structures.", "reaction": "Ru(C6H6)(chd)(g) → Ru(C6H6)(chd)*", "its_energy_eV": {"covered": {"rev-vdW-DF2": -0.78, "r²SCAN+rVV10": -0.84, "optB88-vdW": -0.94, "RPBE": 0.32, "range": "1.26 eV, 175% of their mean size (0.16 eV without RPBE)", "signs": "differ, but only by RPBE's"}, "clean": {"rev-vdW-DF2": -0.63, "r²SCAN+rVV10": -0.68, "optB88-vdW": -0.75, "RPBE": 0.21}}, "rise_from_the_clean_face_eV": {"rev-vdW-DF2": -0.15, "r²SCAN+rVV10": -0.16, "optB88-vdW": -0.19, "RPBE": 0.11, "range": "0.30 eV, 197% of their mean size (0.04 eV without RPBE)", "signs": "differ, but only by RPBE's"}, "in_rev-vdW-DF2": {"bonded": "no bond to the slab", "bonded_on_the_clean_face": "no bond to the slab", "bonds_to_the_slab_Å": "none, and the nearest contact is 3.04 Å", "own_bonds_Å": {"Ru1–C2": 2.14, "Ru1–C4": 2.14, "C2–C4": 1.43, "Ru1–C6": 2.17, "C4–C6": 1.44, "C6–C8": 1.52, "C8–C11": 1.54, "Ru1–C14": 2.17, "C2–C14": 1.44, "C11–C14": 1.52, "Ru1–C16": 2.23, "Ru1–C18": 2.21, "C16–C18": 1.44, "Ru1–C20": 2.26, "C18–C20": 1.42, "Ru1–C22": 2.23, "C20–C22": 1.42, "Ru1–C24": 2.23, "C22–C24": 1.43, "Ru1–C26": 2.22, "C16–C26": 1.42, "C24–C26": 1.43}, "bader_charge_e": -0.07, "bader_charges_e": {"Ru1": 0.63, "C2": -0.11, "C4": -0.11, "C6": -0.11, "C8": 0.06, "C11": 0.06, "C14": -0.11, "C16": -0.14, "C18": -0.12, "C20": -0.09, "C22": -0.08, "C24": -0.12, "C26": -0.1}, "work_function_eV": {"the_layer_alone": 3.52, "with_it": 3.44}, "wavenumbers_cm-1": "18 26 36 39 46 50 60 111 118 149 228 306 338 363 373 391 408 415 452 516 560 578 597 601 627 770 787 808 820 831 839 842 866 877 881 889 912 918 953 976 980 984 992 998 1010 1051 1097 1112 1118 1124 1125 1164 1221 1242 1297 1305 1310 1368 1385 1406 1411 1413 1414 1437 1451 1460 1471 2890 2903 2945 2965 3016 3019 3063 3070 3075 3077 3077 3085 3087 3092", "to_the_nearest_spectators_Å": ["H23–H(l) 2.27", "H25–H(l) 2.37"], "structure_Å": "Ru1 0.00 0.00 4.60; C2 -0.58 -0.72 6.54; H3 -1.57 -1.15 6.70; C4 -0.36 0.69 6.60; H5 -1.16 1.40 6.81; C6 0.97 1.09 6.21; H7 1.12 2.16 6.05; C8 2.18 0.34 6.73; H9 2.40 0.66 7.77; H10 3.06 0.62 6.13; C11 1.94 -1.18 6.66; H12 2.04 -1.64 7.66; H13 2.69 -1.66 6.02; C14 0.56 -1.47 6.10; H15 0.37 -2.52 5.85; C16 1.03 -0.50 2.70; H17 2.01 -0.97 2.59; C18 -0.15 -1.31 2.83; H19 -0.05 -2.39 2.83; C20 -1.42 -0.70 3.00; H21 -2.31 -1.33 3.10; C22 -1.52 0.71 3.13; H23 -2.49 1.18 3.32; C24 -0.36 1.52 3.01; H25 -0.42 2.60 3.14; C26 0.92 0.91 2.80; H27 1.82 1.53 2.76; H(l) -4.47 1.86 2.45; H(l) 1.35 4.07 2.57"}, "run_times": ["a search for a fragment's layers with the learned potential PET-MAD (252 atoms): 9,763 s on 16 vCPUs (AMD EPYC).", "anneals by molecular dynamics, and relaxations with a learned potential, and not DFT (154 atoms): 64 s on one shared H100.", "relaxations with a learned potential, and not DFT, 2 runs (154 to 181 atoms): 2 to 3 s each on one shared H100.", "rev-vdW-DF2 relaxation of a slab in our DFT code, 9 runs (154 to 181 atoms): 244 to 1,548 s each on 16 vCPUs (AMD EPYC, Intel Xeon).", "rev-vdW-DF2 single point on a slab in our DFT code, with a search for lower electronic states, 3 runs (154 atoms): 57 to 527 s each on 16 vCPUs (AMD EPYC, Intel Xeon).", "a search for a fragment's poses with the learned potential PET-MAD (153 atoms): 1,210 s on 16 vCPUs (AMD EPYC).", "a search for a fragment's poses among spectators with the learned potential PET-MAD (181 atoms): 608 s on 16 vCPUs (AMD EPYC).", "r²SCAN+rVV10 single point on a slab in our DFT code, with a search for lower electronic states, 2 runs (154 to 181 atoms): 357 to 951 s each on 16 vCPUs (AMD EPYC, Intel Xeon).", "optB88-vdW single point on a slab in our DFT code, with a search for lower electronic states, 2 runs (154 to 181 atoms): 257 to 308 s each on 16 vCPUs (Intel Xeon).", "RPBE single point on a slab in our DFT code, with a search for lower electronic states, 2 runs (154 to 181 atoms): 122 to 145 s each on 16 vCPUs (AMD EPYC, Intel Xeon).", "a run of our DFT code that needed more memory, 2 runs (181 atoms): 303 to 334 s each on 16 vCPUs (AMD EPYC).", "rev-vdW-DF2 single point on a slab in our DFT code, with a search for lower electronic states, 2 runs (181 atoms): 231 to 274 s each on 32 vCPUs (AMD EPYC, Intel Xeon).", "rev-vdW-DF2 force constants of an adsorbate by finite differences in our DFT code, 5 runs (181 atoms): 971 to 2,488 s each on 16 vCPUs (AMD EPYC, Intel Xeon)."]}